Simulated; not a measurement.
{"formula": "BaSrTi2O6", "space_group": "P4/mmm", "property": "thermal expansion", "method": {"name": "harmonic phonons by finite displacements in r²SCAN", "program": "Our DFT code for the forces and phonopy 4.13 for the interpolation, with our own scripts for the force constants and sums", "known_error": "In our tests of r²SCAN, 11 of 136 crystals with a measured structure had an imaginary mode, and in 7 crystals whose lowest mode was at 20i to 73i cm⁻¹, VASP's lay within 9 cm⁻¹ of it."}, "notes": ["The remaining notes are on the crystal's structure and ground state.", "The gap in r²SCAN is typically 20 to 30% too narrow, by our tests."], "caution": "Some of these results are doubtful; see the notes after them.", "structure": {"cell": {"a": 3.951, "c": 7.899}, "sites": [["Ba", "1a", 0, 0, 0], ["Sr", "1b", 0, 0, 0.5], ["Ti", "2h", 0.5, 0.5, 0.2551], ["O", "1c", 0.5, 0.5, 0], ["O", "1d", 0.5, 0.5, 0.5], ["O", "4i", 0, 0.5, 0.2583]], "relaxed_in": "r²SCAN", "starting_structure": "a calculated one from the Alexandria database"}, "values": {"mean_linear_expansion_at_300_K_1e-6_per_K": null}, "ground_state": {"method": "r²SCAN", "program": "our DFT code", "energy_above_hull_meV_per_atom": 5, "magnetic_order": "none"}, "notes_on_the_results": {"notes": ["No expansion was calculated, since the quasi-harmonic approximation needs every phonon to be real.", "There are imaginary modes at 5 of the 7 wavevectors that were calculated. The lowest calculated mode is 165i cm⁻¹ at Γ. It has 57% of its kinetic energy on O and 42% on Ti, and moves the atoms mostly along c. O moves furthest. So the crystal would distort at 0 K, unless zero-point motion prevents it. Heat can make such a structure stable, which harmonic phonons can't show."]}, "run_times": {"this_property": ["Our DFT code, r²SCAN single point, 13 runs (10 atoms, 256 k-points): 10 to 32 s each on 4 vCPUs (AMD EPYC), summing to 5.8 min.", "Our DFT code, r²SCAN single point, 30 runs: from 12 s (20 atoms, 128 k-points) to 43 s (40 atoms, 64 k-points) on 16 vCPUs (AMD EPYC), summing to 11 min.", "Our DFT code, r²SCAN DFPT permittivity and Born charges with their ground state (10 atoms, 128 k-points, further k-points of its own for the field's response): 11 s on 16 vCPUs (AMD EPYC).", "phonopy, phonon spectrum and thermal properties from given force constants (10 atoms): 2 s on 4 vCPUs (AMD EPYC).", "phonopy, phonon density of states from given force constants (10 atoms): 3 s on 4 vCPUs (AMD EPYC).", "Together these used 3.4 vCPU-hours."]}}